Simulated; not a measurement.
{"formula": "BiVO4", "space_group": "I4_1/a", "property": "point defect", "of": {"defect": "interstitial V"}, "method": {"name": "r²SCAN supercell at one k-point, searched from several starting structures in PBEsol, relaxed in VASP, given its energies by single points in our DFT code, corrected for its size, and set against HSE06's band edges", "program": "VASP 6.6.1 for the supercells' structures, with our DFT code for their energies, our DFT code for the band edges and the permittivity, and pydefect 0.10.1 for the correction", "known_error": "This sort of defect wasn't checked systematically, but donors' levels deeper than 0.1 eV were 0.4 eV from measured ones on average, and anion vacancies' 0.6 eV; formation energies were 0.5 eV off for Schottky and Frenkel pairs, nearly all in halides, and a like calculation of neutral oxygen vacancies was 0.8 eV off. All those tests but the oxygen vacancies' had VASP's energies for the supercells, and not our DFT code's. The cells weren't relaxed again in our DFT code, which would usually change the energies only slightly. A capture's relaxation and emission peak are more sensitive to that."}, "notes": ["Those differ slightly, which adds to the error of any difference between the runs, and can by itself fail a check.", "Charges from +5 to −1 were calculated, in a supercell of 60 atoms whose images lie 10.0 Å apart. There, at one mean-value k-point, away from Γ, VASP relaxed 25 defect structures with PBEsol, and then, with r²SCAN, the best at each charge that the defect held. A relaxation stops, often at its first step in the second functional, once it is predicted to gain under 4 meV more in the first or 8 meV in the second, and that gain is counted. One that runs out of steps may have up to 50 meV left. The size correction (after Kumagai and Oba) uses a static permittivity of 67 to 90 by axis.", "The remaining notes are on the crystal's structure and ground state.", "With spin–orbit coupling a gap in r²SCAN is usually too narrow, so it needn't be nearer the real one than the gap without."], "caution": "Some of these results are doubtful; see the notes after them.", "structure": {"origin_choice": 2, "cell": {"a": 5.121, "c": 11.621}, "sites": [["Bi", "4a", 0, 0.25, 0.125], ["V", "4b", 0, 0.25, 0.625], ["O", "16f", 0.1391, 0.0011, 0.7037]], "relaxed_in": "r²SCAN", "starting_structure": "a calculated one from the Materials Project"}, "values": {"host_band_gap_eV": 3.29, "stable_charges": [5, 4, 3, 2, 1, 0], "transition_levels": [{"charges": "+5/+4", "above_valence_band_eV": 1.59, "below_conduction_band_eV": 1.7}, {"charges": "+4/+3", "above_valence_band_eV": 1.77, "below_conduction_band_eV": 1.52}, {"charges": "+3/+2", "above_valence_band_eV": 2.05, "below_conduction_band_eV": 1.24}, {"charges": "+2/+1", "above_valence_band_eV": 2.51, "below_conduction_band_eV": 0.78}, {"charges": "+1/0", "above_valence_band_eV": 2.69, "below_conduction_band_eV": 0.6}], "formation_energy_with_fermi_level_at_valence_band_top_eV": {"+5": -8.12, "+4": -6.52, "+3": -4.76, "+2": -2.71, "+1": -0.2, "0": 2.49}, "formation_energy_with_fermi_level_in_mid_gap_eV": 0.05, "growth_for_these_energies": {"favours_the_defect": "most", "chemical_potentials_from_elements_at_0_K_eV": {"V": -3.2}, "in_equilibrium_with": ["elemental Bi", "solid V₅O₉"]}, "opposite_growth": {"chemical_potentials_from_elements_at_0_K_eV": {"V": -6.66}, "in_equilibrium_with": ["O₂ gas at 1000 K and 1 bar", "solid Bi₄V₂O₁₁ from the Materials Project"], "adds_to_formation_energy_eV": 3.46}, "unpaired_electrons": {"+5": 0, "+4": 1, "+3": 2, "+2": 3, "+1": 2, "0": 3}, "capture_of_a_carrier": {"charge_before": 5, "captures": "electron", "zero_phonon_line_eV": 1.7, "relaxation_energy_eV": 0.64, "mean_phonon_energy_meV": 66, "huang_rhys_factor": null, "classical_barrier_to_nonradiative_capture_eV": null, "emission_peak_if_radiative_eV": 1.06, "emission_width_at_300_K_eV": 0.52}}, "ground_state": {"method": "r²SCAN", "program": "our DFT code", "energy_above_hull_meV_per_atom": 0, "magnetic_order": "none"}, "notes_on_the_results": {"notes": ["Aligned by the mean electrostatic potential, HSE06's valence-band top lies 0.46 eV below r²SCAN's, and its conduction-band bottom 0.42 eV above r²SCAN's, whose gap is 2.41 eV with the supercell's settings. These values leave out spin–orbit coupling, which narrows the ground state's gap by 0.14 eV. Unless it is said below, a deep level stays put while those edges move, so its depth changes by that edge's shift.", "The formation energies and levels are from single points in our DFT code with r²SCAN, at the same k-point, on the structures that VASP relaxed: the perfect cell's and the defect's at charges of +5, +4, +3, +2, +1, 0 and −1. The elements' energies are our DFT code's too, as the chemical potentials are. The structures, the spins, the orbitals that decide which states count and the relaxation that follows a capture are VASP's. So are r²SCAN's own gap and band edges above, and the energy by which the perfect crystal traps a carrier, which therefore compares only roughly with the energies here.", "At a charge of +3, with two unpaired electrons and 75% of the atoms' spin on one V, it has 6 O at 1.92 to 2.04 Å. At a charge of +2, with three unpaired electrons and 64% of the atoms' spin on one V, it has 6 O at 1.95 to 2.06 Å. At a charge of +4, with one unpaired electron and 85% of the atoms' spin on one V, it has 6 O at 1.84 to 2.10 Å. At a charge of +1, with two unpaired electrons and 57% of the atoms' spin on one V, it has 6 O at 1.97 to 2.11 Å. At a charge of +5, it has 6 O at 1.78 to 2.05 Å.", "From its element at 0 K, whatever else that would form, it costs 3.20 eV less.", "At a charge of +5 the defect can capture an electron from the conduction-band bottom, which frees 1.70 eV. The atoms then move, and give 0.64 eV to phonons, so the emission peaks at 1.06 eV. Of that relaxation, 0.13 eV is the correction for the cell's size, mostly for the ions' polarisation beyond it. The motion and its forces are only those within the cell. By the forces that set off that motion, the phonons' mean energy is 66 meV. That makes the band 0.48 eV wide at half its height in the cold, and 0.52 eV at 300 K. The classical barrier to capture and the Huang–Rhys factor are too sensitive to the small forces that were left on the initial structure to be given. Any error in HSE06's gap passes into these energies. Stiff modes rule the phonons' mean energy, so a Huang–Rhys factor made from it would be a lower bound. This isn't the light of a transition within V's own d or f shells, which wasn't calculated. The electron is taken from its band's edge, though by this method it first traps itself in this crystal, by 0.42 eV, which would lower the zero-phonon line by as much. In our tests in GaN, this method's emission peaks were 0.15 to 0.9 eV too low.", "Where V has a partly filled d or f shell, its levels are less sure, since r²SCAN misplaces such a shell. At a charge of +5 the correction for the cell's size is 1.3 eV. It takes the charge as a point, and hasn't been tested here at so high a charge, so what rests on that state is less sure than usual.", "With the Fermi level at the valence-band top, the formation energy is 6.97 eV at a charge of −1. By these runs that charge is never stable, and in a larger cell the defect may not keep it.", "O₂ is taken as no richer than at 1000 K and 1 bar, and all else is at 0 K. With the Fermi level less than 1.63 eV above the valence-band top its energy is below zero, so it would form until it had pushed the Fermi level back.", "The charges +4 and +1 are stable by 0.09 eV at most, which is within this method's error, so they may not all be stable. Its structure at a charge of 0 isn't described here, and may differ by bonds that are broken or made. Only its likeliest places were calculated, so a lower one may have been missed. Only the nearest neighbours are listed, so longer bonds may be left out. In such a compound of Bi and V, HSE06's gap may be too wide as well as too narrow, and the levels' depths err with it. The edges' error also passes into the formation energies of charged states, and of those with a shallow or localised carrier.", "The remaining notes are on the crystal's structure and ground state.", "The crystal's relaxation began in space group C2/c with 12 atoms in the primitive cell, and ended within 0.03 Å of the higher symmetry of space group I4_1/a.", "Without spin–orbit coupling, a wide gap in r²SCAN of an oxide of Bi is typically within about 10% of the measured edge of absorption."]}, "run_times": {"this_property": ["Our DFT code, r²SCAN single point, 2 runs (12 atoms): 6 s (75 k-points) and 16 s (256 k-points) on 4 vCPUs (AMD EPYC).", "Our DFT code, r²SCAN single point with band energies (12 atoms, 75 k-points, bands at 125 k-points): 9 s on 16 vCPUs (AMD EPYC).", "Our DFT code, r²SCAN single point with band energies (12 atoms, 128 k-points, bands at 4 k-points): 12 s on 4 vCPUs (AMD EPYC).", "Our DFT code, HSE06 single point with band energies (12 atoms, 75 k-points, bands at 7 k-points): 92 s on 16 vCPUs (AMD EPYC).", "Our DFT code, r²SCAN DFPT Γ-point phonons, permittivity and Born charges with their ground state (12 atoms, 96 k-points, further k-points of its own for the field's response): 28 s on 16 vCPUs (AMD EPYC).", "Our DFT code, r²SCAN DFPT Γ-point phonons with their ground state (12 atoms, 384 k-points): 54 s on 16 vCPUs (AMD EPYC).", "pydefect, finite-size charge corrections, 33 runs: 2 to 5 s each on 4 vCPUs, summing to 86 s.", "Our DFT code, r²SCAN single point, 8 runs (1 k-point): from 30 s (60 atoms) to 2.3 min (61 atoms, spin-polarised, charged cell) on 4 vCPUs (Intel Xeon), summing to 9.8 min.", "Its runs, timed or not, include those on the perfect crystal, and any on an element, but not those behind its hull of competing phases."]}}